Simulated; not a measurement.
{"step": "CH3OH* → CH3O* + H*", "covered_by": "PF3*, 3 in the cell, or 2.9 a nm²", "face": "Ir(111)", "about": "Part of a network of reactions for the thermal atomic layer deposition of Ir on itself. The slab was cut from the crystal at rev-vdW-DF2's lattice (a = 3.859 Å), and is 11.1 Å thick, with its lowest 67% of atoms held. In rev-vdW-DF2's tests of this slab with Cl, CO and an adatom, a finer k-mesh than the energies' moved an energy of adsorption by up to 0.02 eV (1.0%), a wider cell (where the site was the same) by 0.05 eV (2.3%), and more held layers by 0.06 eV (2.9%), where the percentages are of those energies' mean size.", "method": "Plane-wave PAW DFT in our DFT code. rev-vdW-DF2 made the structures and vibrations, from starts that learned potentials proposed, and r²SCAN+rVV10, optB88-vdW and RPBE are single points on those structures. optB88-vdW is close kin to rev-vdW-DF2, so their agreement shows little. RPBE has no dispersion, so it binds large fragments too weakly, to the slab and to each other. A star marks what is adsorbed. Energies are electronic, with no zero-point energy unless they say so. PET-MAD ran with D3 dispersion. The slab is Ir96, with its lowest 64 atoms held, in a cell of 1.03 nm² by 27.5 Å, with a dipole correction. Its k-mesh is 2×2 shifted for structures and 3×3 shifted for energies, which are extrapolated from a Gaussian smearing of 0.2 eV. Each energy had a search for lower electronic states. rev-vdW-DF2's also tested for a magnet, and the other methods have spin only where it found one. In a bond or a structure the slab's atoms are marked (s) and the layer's (l), and z is from the slab's highest atom under the layer alone. Atoms count as bonded within 1.22 times the sum of their covalent radii plus 0.1 Å, and hollows of different stacking aren't told apart. Wavenumbers are with the slab held still, so by the reduced mass the stretch of a bond to one of its atoms is too low, by up to about half where that atom is much the lighter. The layer is held still too, so the stretch of a heavy atom's bond to one of its light atoms can be several times too low. The layer's copies are spectators, and whatever the equation names is added to them. Every structure has that same count, which stay whole on the slab but are arranged anew, and its energy is taken against the layer alone, as its own search arranged it, which needn't be the lowest way. What is added can squeeze the spectators into the rest of a small cell, which can cost more than on a wide face at this coverage. Only a metal atom that is added, bare or in a complex, may bond to spectators, and not if one of its ligands is their like. Any other bond to one counts as another species, and so as another step. Whether such a layer would form, or last at a process's temperature, isn't tested here. Each reactant and product is at its lowest found, in a cell of its own with the whole layer.", "the_layer_alone_in_rev-vdW-DF2": {"copies_by_their_bonds": {"P to 1 Ir": 3}}, "search": "The learned potential PET-MAD began 18 scans and 40 guesses with the bonds half made, tried tops in 64 further arrangements of the spectators, and refined the lowest. DFT tried 3 of its lowest paths, and a lower one may exist. Moves between sites, of the spectators too, are taken to be faster than the step.", "known_errors": ["Against 15 barriers of small molecules on Ru, Rh, Ir and NiAl, derived from measurements (three are those of functionals that match molecular beams, one of them RPBE), the mean absolute error was 0.41 eV (46% of the mean size) in rev-vdW-DF2, 0.50 (55%) in r²SCAN+rVV10, 0.35 (39%) in optB88-vdW and 0.16 (18%) in RPBE. On average rev-vdW-DF2 put the 7 from the gas 0.56 eV (77%) too low, the 5 splittings on the surface 0.29 eV (31%) too low and the 3 recombinations 0.28 eV (22%) too high. In rev-vdW-DF2, 29 differences between them of over 0.2 eV (0.87 on average) were 58% off, and 86% had the right sign. So rev-vdW-DF2 missed our pass mark (0.2 eV and 25%, with differences under 50% off and 85% right in sign). RPBE met it. Trends between faces are barely tested. No measured case had a halogen, a precursor or a large ligand, or was on Mo or a silicide.", "That check is of clean faces. Among spectators only two values were checked, water's binding among O on Ru and CO's barrier to burning among O on Rh (with 0.44 of a layer, against the measured 0.5), and the mean absolute error was 0.18 eV (20% of the mean size) in rev-vdW-DF2, 0.33 (37%) in r²SCAN+rVV10, 0.18 (21%) in optB88-vdW and 0.27 (30%) in RPBE. These are too few for a pass.", "A lower arrangement may exist. A fragment that is no step's reactant has seldom had such a start.", "Of 161 random states and tops on covered faces, a search twice as long from another seed found one lower by over 0.1 eV for 29 (18%), by 1.12 eV at most, and only a higher one for 25. It found one for 1 of the 2 that had none.", "In 14 random cases with no spin in the narrower cells, VASP's r²SCAN+rVV10 gave the saddles' heights over their two ends within 0.008 eV of this program's on average (1.0% of their mean size), and 0.04 eV at worst."], "outcome": "The top is a saddle that was converged on DFT's forces, with a negative curvature along its mode. DFT relaxations from its two sides gave the structures before and after it. Those could stop at 0.05 eV/Å, so either may be a shelf and no true minimum.", "top_above_the_reactants_eV": {"covered": {"rev-vdW-DF2": 0.8, "r²SCAN+rVV10": 0.8, "optB88-vdW": 0.84, "RPBE": 1.08, "range": "0.28 eV, 32% of their mean size (0.04 eV without RPBE)"}, "clean": {"rev-vdW-DF2": 0.7, "r²SCAN+rVV10": 0.77, "optB88-vdW": 0.73, "RPBE": 0.81}}, "top_above_the_free_molecule_eV": {"covered": {"rev-vdW-DF2": 0.05, "r²SCAN+rVV10": -0.12, "optB88-vdW": 0.02, "RPBE": 1.06, "range": "1.18 eV, 378% of their mean size (0.17 eV without RPBE)", "signs": "differ"}, "clean": {"rev-vdW-DF2": 0.0, "r²SCAN+rVV10": -0.13, "optB88-vdW": 0.01, "RPBE": 0.77}}, "top_above_the_products_eV": {"covered": {"rev-vdW-DF2": 0.58, "r²SCAN+rVV10": 0.63, "optB88-vdW": 0.62, "RPBE": 0.66, "range": "0.08 eV, 13% of their mean size (0.05 eV without RPBE)"}, "clean": {"rev-vdW-DF2": 0.55, "r²SCAN+rVV10": 0.67, "optB88-vdW": 0.56, "RPBE": 0.44}}, "reaction_energy_eV": {"covered": {"rev-vdW-DF2": 0.22, "r²SCAN+rVV10": 0.17, "optB88-vdW": 0.23, "RPBE": 0.42, "range": "0.25 eV, 96% of their mean size (0.06 eV without RPBE)", "signs": "agree"}, "clean": {"rev-vdW-DF2": 0.16, "r²SCAN+rVV10": 0.09, "optB88-vdW": 0.17, "RPBE": 0.36}}, "rise_of_the_top_from_the_clean_face_eV": {"rev-vdW-DF2": 0.05, "r²SCAN+rVV10": 0.01, "optB88-vdW": 0.02, "RPBE": 0.29, "range": "0.28 eV, of values near zero (0.04 eV without RPBE)", "signs": "too near zero to tell"}, "rates": {"about": "By transition-state theory, at kT/h over the highest in free energy of the top and the two sides, with no tunnelling, diffusion or count of equivalent paths. Where two fragments meet, a constant is per site, and is to be multiplied by both coverages. The adsorbate's atoms vibrate harmonically on a rigid slab, with imaginary modes and those under 50 cm⁻¹ raised to that, which understates the entropy of what is loosely bound. They leave out the layer's own vibrations and the entropy of its arrangements.", "°C": [200, 300, 400], "forward": {"rev-vdW-DF2_zero_point_change_to_the_top_eV": -0.2, "rev-vdW-DF2_prefactor_over_the_top_at_300_°C_per_s": "1.1e+12", "log10_rate_constant_per_s": {"rev-vdW-DF2": [5.6, 6.7, 7.6], "r²SCAN+rVV10": [5.6, 6.7, 7.5], "optB88-vdW": [5.1, 6.4, 7.2], "RPBE": [2.6, 4.3, 5.5], "range": [3.0, 2.4, 2.1], "range_without_RPBE": [0.5, 0.3, 0.4]}}, "backward": {"rev-vdW-DF2_zero_point_change_to_the_top_eV": -0.06, "rev-vdW-DF2_prefactor_over_the_top_at_300_°C_per_s": "3.7e+12", "log10_rate_constant_per_s": {"rev-vdW-DF2": [7.0, 8.0, 8.7], "r²SCAN+rVV10": [6.5, 7.6, 8.3], "optB88-vdW": [6.6, 7.7, 8.4], "RPBE": [6.2, 7.3, 8.1], "range": [0.8, 0.7, 0.6], "range_without_RPBE": [0.5, 0.4, 0.4]}}, "from_the_gas": {"about": "Of an ideal gas that is trapped at every collision, and then either leaves or takes this step, on 15 sites a nm². It assumes a free way to where the path begins, which may be a ready hole in the layer, so the real chance may be orders of magnitude lower.", "collisions_per_site_and_s_at_10_Pa": [14000.0, 13000.0, 12000.0], "log10_chance_per_collision_if_the_way_in_is_free": {"rev-vdW-DF2": [-3.6, -3.6, -3.6], "r²SCAN+rVV10": [-1.8, -2.2, -2.4], "optB88-vdW": [-3.3, -3.4, -3.4], "RPBE": [-14.3, -12.5, -11.2], "range": [12.5, 10.3, 8.8], "range_without_RPBE": [1.8, 1.4, 1.2]}}}, "in_rev-vdW-DF2": {"apart": {"CH3OH*": "O to 1 Ir", "CH3O*": "O to 2 Ir", "H*": "H to 1 Ir"}, "along_the_path": {"before": {"eV_against_the_top_on_the_structures_mesh": -0.7, "parting_O5–H6_Å": 0.98, "bonded": "O to 1 Ir"}, "top": {"eV_against_the_top_on_the_structures_mesh": 0.0, "parting_O5–H6_Å": 1.45, "bonded": "O to 1 Ir; H to 1 Ir"}, "after": {"eV_against_the_top_on_the_structures_mesh": -0.45, "parting_O5–H6_Å": 2.71, "bonded": "O to 1 Ir; H to 1 Ir"}}, "at_the_top": {"bonds_to_the_slab_Å": {"O5–Ir(s)": [2.1], "H6–Ir(s)": [1.75]}, "own_bonds_Å": {"C1–H2": 1.1, "C1–H3": 1.1, "C1–H4": 1.11, "C1–O5": 1.42}, "bader_charge_e": -0.18, "bader_charges_e": {"C1": 0.47, "H2": 0.03, "H3": 0.03, "H4": 0.01, "O5": -0.93, "H6": 0.21}, "work_function_eV": {"the_layer_alone": 5.55, "with_it": 5.32}, "wavenumbers_cm-1": "948i 114 146 228 269 287 399 719 973 1102 1120 1146 1392 1404 1412 2836 2939 2983", "to_the_nearest_spectators_Å": ["H4–F(l) 2.57", "O5–P(l) 3.07", "H6–P(l) 3.41"], "structure_Å": "C1 0.00 0.00 2.70; H2 0.37 0.17 3.72; H3 -0.72 -0.84 2.69; H4 -0.52 0.91 2.34; O5 1.12 -0.31 1.87; H6 1.77 0.85 1.31; Ir(s) 0.79 -0.66 -0.17; Ir(s) 2.17 1.68 -0.18; F(l) 0.82 2.98 3.06; P(l) 2.14 -3.20 2.14; P(l) 4.97 1.65 2.15"}}, "doubts": ["The barrier to getting through the layer from the gas has no estimate here, and may be what limits this step."], "run_times": ["a search for a fragment's layers with the learned potential PET-MAD (128 atoms): 2,328 s on 16 vCPUs (AMD EPYC).", "anneals by molecular dynamics, and relaxations with a learned potential, and not DFT (108 atoms): 124 s on one shared H100.", "relaxations with a learned potential, and not DFT (108 atoms): 2 s on one shared H100.", "rev-vdW-DF2 relaxation of a slab in our DFT code, 4 runs (108 atoms): 72 to 129 s each on 16 vCPUs (AMD EPYC).", "rev-vdW-DF2 single point on a slab in our DFT code, with a search for lower electronic states, 3 runs (108 to 114 atoms): 36 to 500 s each on 16 vCPUs (AMD EPYC).", "a search for a fragment's poses with the learned potential PET-MAD (102 atoms): 256 s on 16 vCPUs (AMD EPYC).", "a search for a step's saddles with the learned potential PET-MAD, 2 runs (102 to 114 atoms): 408 to 1,886 s each on 16 vCPUs (AMD EPYC, Intel Xeon).", "a search for a fragment's poses among spectators with the learned potential PET-MAD (114 atoms): 745 s on 16 vCPUs (Intel Xeon).", "rev-vdW-DF2 search for a saddle and its ends in our DFT code, with the learned potential PET-MAD choosing the steps (114 atoms): 1,428 s on 16 vCPUs (AMD EPYC).", "r²SCAN+rVV10 single point on a slab in our DFT code, with a search for lower electronic states, 2 runs (108 to 114 atoms): 253 to 1,153 s each on 16 vCPUs (AMD EPYC, Intel Xeon).", "optB88-vdW single point on a slab in our DFT code, with a search for lower electronic states, 2 runs (108 to 114 atoms): 64 to 159 s each on 16 vCPUs (AMD EPYC, Intel Xeon).", "RPBE single point on a slab in our DFT code, with a search for lower electronic states, 2 runs (108 to 114 atoms): 71 to 95 s each on 16 vCPUs (AMD EPYC).", "rev-vdW-DF2 force constants of an adsorbate by finite differences in our DFT code (114 atoms): 1,620 s on 16 vCPUs (Intel Xeon)."]}